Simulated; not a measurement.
{"formula": "Ca3TeS2", "space_group": "P-3m1", "property": "spin–orbit splittings at the band edges", "method": {"name": "r²SCAN with spin–orbit coupling", "program": "dft", "known_error": "In our tests on 11 semiconductors with no atom heavier than tellurium, r²SCAN's split-off energies were typically 5% under the measured ones (in Carrier and Wei, arXiv:cond-mat/0403409), while its gaps are usually too narrow, and its spin splittings have had only one test against measurement (Sakano et al., arXiv:1205.3005)."}, "notes": ["The bands, and so the gap, were made self-consistent with spin–orbit coupling, with no atom moved.", "The crystal has an inversion, which with time reversal keeps every level twofold, so no band's spins are split.", "The remaining notes are on the crystal's structure and ground state.", "The gap in r²SCAN+rVV10 is typically 20 to 30% too narrow, by our tests.", "With spin–orbit coupling a gap in r²SCAN+rVV10 is usually too narrow, so it needn't be nearer the real one than the gap without."], "structure": {"cell": {"a": 4.16, "c": 10.266}, "sites": [["Ca", "1a", 0, 0, 0], ["Ca", "2d", "1/3", "2/3", 0.3102], ["Te", "1b", 0, 0, 0.5], ["S", "2d", "1/3", "2/3", 0.8445]], "relaxed_in": "r²SCAN+rVV10", "starting_structure": "a calculated one from the Open Quantum Materials Database"}, "values": {"r²SCAN_gap_without_the_coupling_eV": 1.58, "r²SCAN_gap_with_the_coupling_eV": 1.33, "valence_top_at": "Γ", "conduction_bottom_at": "M", "valence_spin_splitting_meV": 0, "valence_spin_splitting_coefficient_α_eV_Å": 0, "conduction_spin_splitting_meV": 0, "conduction_spin_splitting_coefficient_α_eV_Å": 0}, "ground_state": {"method": "r²SCAN+rVV10", "program": "dft", "energy_above_hull_meV_per_atom": 46, "magnetic_order": "none"}, "notes_on_the_results": {"notes": ["Without the coupling, neither edge is a threefold level that lies clear of the other bands, so no split-off energy is given."]}, "run_times": {"this_property": ["r²SCAN single point, 2 runs (6 atoms): 6 s (72 k-points) and 11 s (243 k-points) on 4 vCPUs (AMD EPYC).", "r²SCAN single point with band energies, 2 runs (6 atoms, 72 k-points): 7 s (bands at 11 k-points) and 11 s (bands at 58 k-points) on 4 vCPUs (AMD EPYC).", "r²SCAN+SOC single point with band energies (6 atoms, 72 k-points, with a search for the band edges over many further k-points): 9 s on 16 vCPUs (AMD EPYC).", "Together these used 4.7 vCPU-minutes."]}}